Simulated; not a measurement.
{"title": "Selective deposition: binding and first reactions of Hf(OtBu)₄ [tetrakis(tert-butoxo)hafnium] on bare C54-TiSi₂(001)", "notation": "A star marks what is bound to the surface. OtBu is tert-butoxo.", "series": [{"series": "Selective deposition: Hf(OtBu)₄ [tetrakis(tert-butoxo)hafnium] on each surface", "what_changes": "the surface"}, {"series": "Selective deposition: each precursor on bare C54-TiSi₂(001)", "what_changes": "the precursor"}], "method": {"slab": "The slab was cut from the bulk crystal, with 4 atomic layers. The lowest 2 are held at the bulk's places. For this record DFT relaxed all but the 48 held atoms of the slab's 96 (Ti₃₂Si₆₄), in a periodic cell of 12.55 by 12.62 Å at 98° (1.57 nm²) that is 30 Å high.", "dft": "Plane-wave PAW DFT, with a cutoff of 540 eV (around which the plane waves fade out), a 3×3 mesh of k-points centred on Γ, Gaussian smearing of 0.2 eV and a dipole correction. Each gas is one molecule in a box, at the same cutoff. Structures were converged on r²SCAN+rVV10's own forces, to 0.03 eV/Å unless a doubt says otherwise, by our optimiser, in which a learned potential only chooses the next point. Each energy is then a single point with a search for lower electronic states, magnetic ones included. The values in optB88-vdW, rev-vdW-DF2 and RPBE are such single points on r²SCAN+rVV10's structures, and not those methods' own minima or saddles. RPBE has no dispersion term, so can put a state that dispersion binds, as it does a large adsorbed molecule, far too high. The values on a finer k-mesh are single points on the same structures.", "search_for_poses": "Poses of the whole molecule were proposed by the learned potential PET-MAD-S 1.6.0 and another learned potential, from 240 starts and by brief heating. DFT relaxed 6 of the lowest. The bound state is the lowest that stayed whole, of those and of the reactions' own starts, and a lower one may exist.", "search_for_reactions": "The sorts of reaction were chosen by rule, from the molecule's groups and the face's sites. Each was searched with the potential PET-MAD (PET-MAD-S 1.6, learned from r²SCAN without spin), with D3(BJ) added, from many docked starts at a few sites of each kind and from the lowest poses, by climbing from half-made bonds and by driving them. DFT followed the likeliest paths of the likeliest sorts, going by their tops and by how firmly their products are held. A product is its own path's, and a lower one may lie at another site. A saddle has a negative curvature in DFT, and was followed down on both sides. No barrier was searched for between the gas, the bound state and a path's own start. A lower path, or another reaction altogether, may exist.", "warnings": "The optimiser's points go through the program's interface for dynamics, which can warn of a trajectory's energy whenever the search jumps to an unrelated structure. A real change of electronic state at a given structure shows against its single point, and is then listed as a doubt.", "states": "All of these are r²SCAN+rVV10's, unless a key names another method. An atom's number is its place in the cell, and a bonded neighbour is any atom within about 1.3 times the sum of the covalent radii, which at a saddle can be a mere contact. Energies count from the surface before the step, with any arriving gas far away. An imaginary wavenumber is from DFT's curvature along a direction that the optimiser's model gave, so its size is a lower limit. Where a molecule has no bound empty level, its LUMO is a state of its box. A d band's centre is taken from 10 eV below the Fermi level to 5 eV above. The dipole is the whole cell's, and is positive where its positive end is on top. Lists of vibrations hold the other atoms still, and so can give a smaller imaginary one. Positions are those of the molecule and the atoms that hold it, with the vacuum along +z."}, "known_errors": ["This method's transition states missed our check against measurements: r²SCAN+rVV10 put 18 of 19, mostly of small molecules on silicon and metals, lower against the gas than experiments do, and was off by 0.38 eV on average (76% of their mean size, or 3.7 decades in a rate at 250 °C), and rev-vdW-DF2 by 0.30 eV (59%). A second check judged r²SCAN+rVV10's mean errors by pass marks that we fixed beforehand. Its measurements are mostly of small molecules, and its desorptions mostly of weakly bound ones, near 200 K. The 55 free-energy barriers to desorption from metals were 22% off, mostly too high, which passes, but is no better than guessing one value for all (rev-vdW-DF2 was 30% off, mostly too low, and misses). Without Au and Ag r²SCAN+rVV10's error is 32%, which would miss. The 31 on bare oxides and graphite were 18% off, which passes (rev-vdW-DF2 was 29% off, and misses). The 20 prefactors of desorption were 1.5 decades off, mostly too high, which only just passes, but is no better than guessing one value for all. The 16 free-energy barriers to a first reaction on metals were 26% off, mostly too low, which misses (rev-vdW-DF2 was 26% off, mostly too low, and misses). The 14 free-energy barriers to a layer's decomposition on metals were 51% off, mostly too high, which misses, and is no better than guessing one value for all (rev-vdW-DF2 was 50% off, and misses). The worst was four times too high, in a perfect layer that left its fragments no free site, and 3 more layers gave no value. The 10 chances that a precursor reacts at a collision were 4.2 decades off, too high in 8, which misses, and is no better than guessing one value for all (rev-vdW-DF2 was 4.0 decades off, too high in 8, and misses). About half of those references are our estimates from the dose that saturates a face, whereas the calculation is for its best site. The 12 chances that H₂ or CH₄ reacts at a collision with a metal were 1.6 decades off, too high in 12, which passes (rev-vdW-DF2 was 1.0 decades off, too high in 10, and passes). The 43 full layers' densities were 27% off, which misses. On metals the outcome was right for 42 of 43 molecules that react on heating, and 18 of 27 that leave whole, which misses. Another 5 of its slowest cases hadn't ended. No rate was checked for a precursor of Mo, Ru or Hf, on a native oxide, or for any precursor on a layer.", "In r²SCAN+rVV10, 39 bound states moved by 0.02 eV on average (1% of the binding), and by 0.2 eV at most. The tops of 34 fastest reactions moved by 0.11 eV (11% of the barrier): four were lower by 0.1 to 0.5 eV, and three were higher, the worst by 0.8 and 1.2 eV. Once a slower reaction's top fell by 0.5 eV, which made it the fastest. Both searches share their potentials and their rules for sites, so they can miss the same path.", "Outside the rates, energies are electronic ones, extrapolated to no smearing, with no zero-point, thermal or entropy terms and no spin–orbit coupling. They hold for this slab and coverage, and the slab's size wasn't varied for this case.", "The face is one ideal slab, without steps, defects or impurities other than any that its description names, and it carries one such molecule in each cell.", "These are calculated steps on ideal slabs, and no forecast of whether or where a film grows, even where the methods agree. A rule that we built on such steps called 22 of 50 published cases of selective deposition rightly (44%), where always saying “no selectivity” gets 25.", "The TiSi₂(001) slab isn't in its lowest form. The values here count from the slab as it was prepared, unless they say otherwise. We didn't test whether a state has taken a lower form."], "binding": {"value": {"quantity": "adsorption energy, which is negative where it binds. With its sign turned it's the barrier to desorption, if none lies in the way of adsorption", "eV": {"r²SCAN+rVV10": -3.54, "optB88-vdW": -3.53, "rev-vdW-DF2": -3.2, "RPBE": 0.69, "r²SCAN+rVV10 on a finer k-mesh": -3.54}, "agreement": "The slab's 3 methods with dispersion agree on the sign, and span 0.34 eV, or 10% of r²SCAN+rVV10's value. RPBE, without dispersion, has the opposite sign to r²SCAN+rVV10."}, "relaxed_poses_above_the_lowest_in_r²SCAN+rVV10_eV": "0.00, 0.12, 0.16, 2.00, 2.01, 2.05. These are the relaxations' own energies, before any search for a lower magnetic state.", "held_by": "2 bonds between its O and the face's Ti and 2 bonds between its Hf and the face's Si", "shortest_distances_Å": {"its O to the face's Ti": 2.02, "its Hf to the face's Si": 2.76}, "its_most_stretched_bond": "Hf–O, by 15%", "states": {"the surface alone": {"bonded_neighbours_Å": {"Ti74": "8 Si at 2.51 to 2.86", "Ti77": "8 Si at 2.51 to 2.86"}, "bader_charges_e": {"Ti74": 1.23, "Ti77": 1.23}, "work_function_eV": 3.84, "d_band_centres_from_the_fermi_level_eV": {"Ti74": 0.67, "Ti77": 0.67}, "dipole_e_Å": 0.05}, "the free molecule": {"bonded_neighbours_Å": {"Hf97": "O102 1.92, O144 1.92, O116 1.92, O130 1.92", "O116": "C113 1.41, Hf97 1.92", "O144": "C141 1.41, Hf97 1.92"}, "bader_charges_e": {"Hf97": 2.64, "O116": -1.27, "O144": -1.27}, "homo_lumo_gap_eV": {"r²SCAN+rVV10": 5.77}}, "the bound molecule": {"bonded_neighbours_Å": {"Ti74": "O116 2.02, 8 Si at 2.63 to 2.93", "Ti77": "O144 2.02, 8 Si at 2.63 to 2.93", "Hf97": "O130 1.97, O102 1.97, O144 2.20, O116 2.20, Si94 2.76, Si81 2.76", "O116": "C113 1.47, Ti74 2.02, Hf97 2.20", "O144": "C141 1.47, Ti77 2.02, Hf97 2.20"}, "bader_charges_e": {"Ti74": 1.44, "Ti77": 1.44, "Hf97": 2.4, "O116": -1.23, "O144": -1.23, "sum over the atoms from the gas": -0.5}, "work_function_eV": 3.09, "dipole_e_Å": 0.67}}, "vibrations": {"method": "r²SCAN+rVV10, harmonic, with imaginary wavenumbers written as negative", "moving_atoms": "C16H36HfO4Si2", "zero_point_energy_less_the_reactants_eV": 0.06, "wavenumbers_per_cm": [3165, 3164, 3130, 3129, 3120, 3119, 3118, 3118, 3109, 3108, 3106, 3106, 3103, 3102, 3096, 3095, 3094, 3094, 3087, 3086, 3070, 3069, 3049, 3048, 3042, 3042, 3023, 3022, 3019, 3018, 3011, 3011, 2991, 2990, 2844, 2841, 1532, 1530, 1520, 1517, 1494, 1492, 1488, 1488, 1483, 1483, 1479, 1478, 1477, 1476, 1474, 1471, 1465, 1464, 1457, 1457, 1449, 1449, 1434, 1433, 1400, 1397, 1393, 1392, 1374, 1374, 1373, 1370, 1364, 1363, 1320, 1318, 1253, 1252, 1252, 1251, 1247, 1247, 1222, 1221, 1191, 1183, 1171, 1171, 1063, 1062, 1041, 1041, 1037, 1036, 1025, 1024, 1002, 988, 981, 975, 943, 943, 915, 915, 911, 911, 910, 910, 886, 886, 845, 840, 782, 781, 755, 752, 523, 521, 514, 510, 487, 482, 481, 477, 470, 464, 457, 453, 396, 390, 382, 380, 372, 371, 353, 348, 335, 327, 324, 317, 307, 296, 280, 276, 272, 269, 255, 252, 242, 231, 221, 221, 217, 213, 206, 206, 201, 195, 192, 178, 176, 172, 163, 161, 142, 140, 134, 129, 125, 121, 112, 107, 103, 90, 84, 79, 77, 75, 50, 44, 40]}, "positions_Å": "Ti73 0.35 2.35 12.41; Ti74 3.96 -0.76 12.67; Ti77 5.01 3.88 12.67; Ti78 8.62 0.78 12.41; Si81 3.10 1.93 12.46; Si94 5.87 1.20 12.46; Hf97 4.49 1.56 14.82; C98 7.27 -1.02 16.39; C99 7.35 0.50 16.23; C100 8.46 0.79 15.20; C101 7.73 1.15 17.57; O102 6.12 1.02 15.80; H103 8.27 -1.43 16.56; H104 6.63 -1.30 17.23; H105 6.87 -1.46 15.47; H106 8.32 0.04 14.39; H107 9.45 0.62 15.62; H108 8.40 1.82 14.83; H109 7.90 2.22 17.46; H110 8.64 0.69 17.96; H111 6.93 0.99 18.29; C112 3.70 -0.66 17.12; C113 3.33 -1.33 15.80; C114 1.82 -1.44 15.68; C115 3.96 -2.72 15.78; O116 3.84 -0.53 14.68; H117 3.27 0.34 17.18; H118 3.30 -1.25 17.95; H119 4.78 -0.58 17.23; H120 1.41 -1.98 16.54; H121 1.37 -0.44 15.65; H122 1.54 -1.98 14.77; H123 3.62 -3.30 14.92; H124 5.05 -2.66 15.75; H125 3.67 -3.26 16.69; C126 0.51 2.33 15.19; C127 1.62 2.62 16.23; C128 1.70 4.14 16.39; C129 1.24 1.98 17.56; O130 2.86 2.10 15.80; H131 -0.48 2.50 15.61; H132 0.66 3.08 14.39; H133 0.57 1.30 14.83; H134 2.33 4.43 17.23; H135 0.70 4.55 16.56; H136 2.10 4.58 15.47; H137 0.32 2.43 17.96; H138 1.07 0.91 17.46; H139 2.04 2.13 18.29; C140 5.27 3.78 17.12; C141 5.64 4.46 15.80; C142 7.15 4.56 15.68; C143 5.02 5.85 15.78; O144 5.13 3.66 14.68; H145 5.69 2.78 17.18; H146 5.67 4.37 17.95; H147 4.19 3.72 17.23; H148 7.43 5.10 14.77; H149 7.60 3.56 15.64; H150 7.57 5.09 16.54; H151 5.31 6.39 16.68; H152 3.93 5.78 15.76; H153 5.35 6.42 14.92"}, "reactions": [{"sort": "scission of one of its C–H bonds", "equation": "Hf(OtBu)₄ → C₁₆H₃₅HfO₄* + H*, by C–H scission", "reacting_bonds": {"where_the_path's_search_began": "at a C bonded to one C and three H, over one Ti atom", "bonds_to_break": ["C100–H106"], "pairs_that_the_search_drew_together": ["H106–Ti78", "C100–Ti78"]}, "outcome": "One saddle was found on the path.", "values": [{"quantity": "barrier, from the bound molecule to the highest saddle", "eV": {"r²SCAN+rVV10": 0.88, "optB88-vdW": 0.91, "rev-vdW-DF2": 0.84, "RPBE": 1.03, "r²SCAN+rVV10 on a finer k-mesh": 0.88}, "agreement": "The slab's 3 methods with dispersion span 0.07 eV, or 8% of r²SCAN+rVV10's value."}, {"quantity": "energy of the highest saddle, from the reactants apart", "eV": {"r²SCAN+rVV10": -2.66, "optB88-vdW": -2.63, "rev-vdW-DF2": -2.36, "RPBE": 1.72, "r²SCAN+rVV10 on a finer k-mesh": -2.66}, "agreement": "The slab's 3 methods with dispersion agree on the sign, and span 0.30 eV, or 11% of r²SCAN+rVV10's value. RPBE, without dispersion, has the opposite sign to r²SCAN+rVV10."}, {"quantity": "reaction energy with all the products on the surface, from the reactants apart", "eV": {"r²SCAN+rVV10": -2.85, "optB88-vdW": -2.83, "rev-vdW-DF2": -2.51, "RPBE": 1.56, "r²SCAN+rVV10 on a finer k-mesh": -2.84}, "agreement": "The slab's 3 methods with dispersion agree on the sign, and span 0.34 eV, or 12% of r²SCAN+rVV10's value. RPBE, without dispersion, has the opposite sign to r²SCAN+rVV10."}], "states": [{"state": "the path's start", "is": "a minimum", "energy_eV": -3.54, "lengths_Å": {"C100–H106": 1.11, "H106–Ti78": 2.14, "C100–Ti78": 2.79}, "bonded_neighbours_Å": {"Ti78": "H106 2.14, 8 Si at 2.54 to 2.87", "C100": "H107 1.09, H108 1.09, H106 1.11, C99 1.54", "H106": "C100 1.11, Ti78 2.14"}, "bader_charges_e": {"Ti78": 1.25, "C100": -0.03, "H106": -0.07, "sum over the atoms from the gas": -0.5}, "work_function_eV": 3.09, "dipole_e_Å": 0.67, "other_bonds_since_the_reactants": "Ti73–H132, Ti74–O116, Ti77–O144, Si81–Hf97 and Si94–Hf97 formed"}, {"state": "the saddle", "is": "a saddle", "energy_eV": -2.66, "lengths_Å": {"C100–H106": 1.65, "H106–Ti78": 1.8, "C100–Ti78": 2.21}, "imaginary_wavenumber_per_cm": 893, "bonded_neighbours_Å": {"Ti78": "H106 1.80, C100 2.21, 8 Si at 2.61 to 3.06", "C100": "H107 1.10, H108 1.10, C99 1.53, Ti78 2.21", "H106": "Ti78 1.80, Si82 1.82"}, "bader_charges_e": {"Ti78": 1.39, "C100": -0.34, "H106": -0.29, "sum over the atoms from the gas": -1.09}, "work_function_eV": 3.21, "dipole_e_Å": 0.57, "other_bonds_since_the_reactants": "Ti74–O116, Ti77–O144, Si81–Hf97, Si82–H106 and Si94–Hf97 formed"}, {"state": "the path's end", "is": "a minimum", "energy_eV": -2.85, "lengths_Å": {"C100–H106": 2.25, "H106–Ti78": 1.88, "C100–Ti78": 2.17}, "bonded_neighbours_Å": {"Ti78": "H106 1.88, C100 2.17, 8 Si at 2.60 to 3.09", "C100": "H108 1.10, H107 1.10, C99 1.54, Ti78 2.17", "H106": "Si82 1.59, Ti78 1.88"}, "bader_charges_e": {"Ti78": 1.46, "C100": -0.39, "H106": -0.66, "sum over the atoms from the gas": -1.57}, "work_function_eV": 3.31, "dipole_e_Å": 0.49, "other_bonds_since_the_reactants": "Ti73–H132, Ti74–O116, Ti77–O144, Si81–Hf97, Si82–H106 and Si94–Hf97 formed"}], "vibrations_at_its_top": {"method": "r²SCAN+rVV10, harmonic, with imaginary wavenumbers written as negative", "moving_atoms": "C16H36HfO4Si3Ti", "zero_point_energy_less_the_reactants_eV": -0.11, "wavenumbers_per_cm": [3156, 3152, 3127, 3123, 3122, 3119, 3119, 3113, 3108, 3106, 3105, 3102, 3099, 3095, 3094, 3093, 3092, 3086, 3086, 3070, 3068, 3041, 3040, 3039, 3033, 3023, 3022, 3019, 3015, 3010, 3010, 2991, 2988, 2935, 2846, 1598, 1531, 1520, 1516, 1494, 1492, 1488, 1486, 1483, 1481, 1479, 1477, 1477, 1474, 1471, 1470, 1464, 1460, 1457, 1456, 1449, 1448, 1433, 1400, 1397, 1393, 1392, 1378, 1375, 1374, 1372, 1367, 1363, 1362, 1319, 1253, 1252, 1251, 1248, 1247, 1235, 1220, 1204, 1188, 1173, 1170, 1169, 1059, 1055, 1042, 1041, 1037, 1036, 1034, 1024, 999, 981, 977, 972, 946, 944, 916, 914, 913, 911, 911, 911, 910, 884, 844, 839, 819, 798, 779, 756, 752, 560, 535, 521, 515, 511, 502, 483, 480, 476, 471, 460, 457, 450, 412, 393, 384, 378, 374, 373, 357, 351, 345, 330, 319, 317, 307, 299, 289, 286, 280, 278, 275, 266, 261, 257, 253, 246, 244, 230, 227, 223, 221, 214, 209, 207, 201, 196, 195, 187, 181, 179, 174, 167, 165, 148, 141, 135, 128, 125, 122, 118, 112, 104, 103, 93, 87, 85, 77, 57, 48, 45, -897]}, "positions_Å": {"the saddle": "Ti74 3.94 -0.76 12.66; Ti77 5.01 3.87 12.67; Ti78 8.49 0.72 12.60; Si81 3.08 1.95 12.45; Si82 6.84 -1.29 12.41; Si94 5.77 1.26 12.39; Hf97 4.47 1.55 14.79; C98 7.22 -1.16 16.09; C99 7.38 0.36 15.94; C100 8.37 0.65 14.81; C101 7.91 0.93 17.26; O102 6.13 0.96 15.67; H103 8.20 -1.64 16.16; H104 6.66 -1.40 17.00; H105 6.69 -1.57 15.23; H106 7.48 -0.24 13.74; H107 9.33 0.15 15.02; H108 8.55 1.73 14.75; H109 8.09 2.01 17.17; H110 8.85 0.45 17.53; H111 7.19 0.77 18.06; C112 3.71 -0.66 17.09; C113 3.28 -1.32 15.79; C114 1.76 -1.34 15.69; C115 3.83 -2.74 15.76; O116 3.81 -0.54 14.65; H117 3.32 0.36 17.17; H118 3.31 -1.23 17.93; H119 4.79 -0.63 17.18; H120 1.33 -1.84 16.56; H121 1.37 -0.33 15.63; H122 1.45 -1.89 14.79; H123 3.46 -3.30 14.90; H124 4.92 -2.74 15.74; H125 3.50 -3.26 16.67; C126 0.51 2.41 15.20; C127 1.64 2.66 16.22; C128 1.78 4.17 16.39; C129 1.25 2.03 17.56; O130 2.85 2.10 15.78; H131 -0.47 2.60 15.63; H132 0.66 3.15 14.39; H133 0.54 1.38 14.82; H134 2.44 4.43 17.21; H135 0.80 4.63 16.58; H136 2.18 4.60 15.46; H137 0.35 2.51 17.97; H138 1.05 0.96 17.46; H139 2.06 2.16 18.28; C140 5.37 3.69 17.10; C141 5.72 4.40 15.79; C142 7.23 4.46 15.64; C143 5.13 5.80 15.82; O144 5.15 3.64 14.67; H145 5.82 2.70 17.14; H146 5.76 4.27 17.94; H147 4.30 3.59 17.22; H148 7.50 5.06 14.76; H149 7.64 3.45 15.51; H150 7.68 4.92 16.52; H151 5.49 6.33 16.70; H152 4.04 5.77 15.86; H153 5.43 6.37 14.94", "the path's end": "Ti73 0.38 2.35 12.42; Ti74 3.95 -0.73 12.65; Ti77 5.00 3.89 12.66; Ti78 8.46 0.73 12.68; Si81 3.09 1.96 12.45; Si82 6.81 -1.36 12.37; Si94 5.77 1.31 12.37; Hf97 4.53 1.59 14.80; C98 7.43 -0.95 16.12; C99 7.52 0.57 15.94; C100 8.54 0.92 14.84; C101 7.95 1.18 17.28; O102 6.22 1.08 15.63; H103 8.43 -1.37 16.23; H104 6.86 -1.20 17.02; H105 6.96 -1.42 15.26; H106 7.25 -0.40 13.57; H107 9.46 0.35 15.05; H108 8.82 1.98 14.94; H109 8.08 2.26 17.19; H110 8.91 0.75 17.59; H111 7.21 0.97 18.05; C112 3.86 -0.61 17.09; C113 3.44 -1.30 15.80; C114 1.92 -1.41 15.73; C115 4.07 -2.69 15.77; O116 3.90 -0.51 14.65; H117 3.42 0.38 17.18; H118 3.52 -1.20 17.94; H119 4.94 -0.52 17.14; H120 1.54 -1.92 16.62; H121 1.48 -0.41 15.68; H122 1.61 -1.97 14.85; H123 3.70 -3.27 14.92; H124 5.15 -2.62 15.71; H125 3.81 -3.22 16.69; C126 0.55 2.34 15.21; C127 1.66 2.62 16.24; C128 1.75 4.14 16.41; C129 1.29 1.97 17.57; O130 2.89 2.11 15.79; H131 -0.44 2.49 15.64; H132 0.68 3.09 14.41; H133 0.61 1.31 14.83; H134 2.40 4.41 17.24; H135 0.76 4.56 16.60; H136 2.14 4.58 15.49; H137 0.38 2.41 17.98; H138 1.13 0.90 17.46; H139 2.10 2.12 18.29; C140 5.35 3.77 17.09; C141 5.68 4.48 15.78; C142 7.19 4.58 15.61; C143 5.06 5.87 15.80; O144 5.13 3.70 14.65; H145 5.81 2.78 17.13; H146 5.74 4.36 17.92; H147 4.28 3.67 17.21; H148 7.44 5.20 14.75; H149 7.62 3.58 15.47; H150 7.64 5.03 16.50; H151 5.42 6.41 16.68; H152 3.97 5.81 15.85; H153 5.33 6.44 14.91"}}, {"sort": "scission of its Hf–OtBu bond", "equation": "Hf(OtBu)₄ → Hf(OtBu)₃* + OtBu*", "reacting_bonds": {"where_the_path's_search_began": "with only the ligand brought to a Ti atom bonded to eight Si and two Ti", "bonds_to_break": ["Hf97–O116"], "pairs_that_the_search_drew_together": ["O116–Ti74"]}, "outcome": "One saddle was found on the path. The product has a lower form, which a learned potential found and DFT relaxed, and the way to it wasn't calculated. The reaction energy is that form's.", "doubts": ["Some of these results are doubtful; see the notes after them."], "values": [{"quantity": "barrier, from the bound molecule to the highest saddle", "eV": {"r²SCAN+rVV10": 0.82, "optB88-vdW": 0.77, "rev-vdW-DF2": 0.69, "RPBE": 0.51, "r²SCAN+rVV10 on a finer k-mesh": 0.83}, "agreement": "The slab's 3 methods with dispersion span 0.13 eV, or 16% of r²SCAN+rVV10's value."}, {"quantity": "energy of the highest saddle, from the reactants apart", "eV": {"r²SCAN+rVV10": -2.72, "optB88-vdW": -2.76, "rev-vdW-DF2": -2.51, "RPBE": 1.2, "r²SCAN+rVV10 on a finer k-mesh": -2.71}, "agreement": "The slab's 3 methods with dispersion agree on the sign, and span 0.25 eV, or 9% of r²SCAN+rVV10's value. RPBE, without dispersion, has the opposite sign to r²SCAN+rVV10."}, {"quantity": "reaction energy with all the products on the surface, from the reactants apart", "eV": {"r²SCAN+rVV10": -3.45, "optB88-vdW": -3.46, "rev-vdW-DF2": -3.2, "RPBE": 0.08, "r²SCAN+rVV10 on a finer k-mesh": -3.44}, "agreement": "The slab's 3 methods with dispersion agree on the sign, and span 0.26 eV, or 8% of r²SCAN+rVV10's value. RPBE, without dispersion, has the opposite sign to r²SCAN+rVV10."}], "states": [{"state": "the saddle", "is": "a saddle", "energy_eV": -2.72, "lengths_Å": {"Hf97–O116": 3.98, "O116–Ti74": 1.94}, "imaginary_wavenumber_per_cm": 196, "bonded_neighbours_Å": {"Ti74": "O116 1.94, 8 Si at 2.64 to 2.89", "Hf97": "O130 1.96, O102 1.96, O144 2.06, Si81 2.71, Si94 2.74", "O116": "C113 1.43, Ti74 1.94"}, "bader_charges_e": {"Ti74": 1.42, "Hf97": 2.23, "O116": -1.24, "sum over the atoms from the gas": -0.63}, "work_function_eV": 2.96, "dipole_e_Å": 0.79, "other_bonds_since_the_reactants": "Ti77–O144, Si81–Hf97, Si87–Si92 and Si94–Hf97 formed"}, {"state": "the settled product", "bonded_neighbours_Å": {"Ti74": "8 Si at 2.52 to 2.84", "Hf97": "O102 1.95, O130 1.95, O144 2.07, Si81 2.70, Si94 2.73", "O116": "C113 1.41, Ti80 1.80"}, "bader_charges_e": {"Ti74": 1.21, "Hf97": 2.21, "O116": -1.18}, "work_function_eV": 3.06, "dipole_e_Å": 0.7}], "notes_on_the_results": {"doubts": ["At the saddle none of the step's own bonds is clearly forming or breaking: each is either well beyond a bond's length or little changed by the unstable mode, in which O116 moves most. So it's either a very loose saddle or that of another motion on the way, such as a group's turning. Values that rest on it are this path's, and a better path may lie lower."]}}], "rates": {"about": "Rates are by transition-state theory, from each named method's energies on r²SCAN+rVV10's structures, with a value for each temperature. The spread is the range of the methods' logarithms. rev-vdW-DF2 and optB88-vdW are close kin, so their agreement shows little. Gases are ideal, with their translation, rigid rotation, symmetry number and spin. Calculated vibrations are r²SCAN+rVV10's harmonic ones, of the whole molecule and of the surface's light atoms that it engages. A small imaginary one counts as real, and any under 50 cm⁻¹ is raised to that. Estimated vibrations come from a rule of ours, which turns a gas's rigid motions into soft vibrations and is fitted to calculated ones, so their prefactors are only typical ones. On 919 calculated states, most of them outside that fit, it misses the free energy's thermal part by 12% on average (about 13-fold in a rate at 280 °C), and by far more with bulky ligands, so it's shifted to match a like calculated state where there is one. Every site is taken to cover 0.2 nm², to match the calculated one, to ignore its neighbours and to trap each molecule that strikes it while it's empty. Desorption follows from that by detailed balance. “At once” marks a constant over kT/h, about 10¹³ s⁻¹, where this theory fails and no spread is given. A reaction's rate is how fast an unreacted site is converted for good, if that were its only reaction. A product can fall back until its by-product leaves, or until a further step uses it up, which is assumed to take a second. Only the time that a site spends unreacted is counted, so a rate can exceed that step's. An H atom that splits off an arriving molecule on a metal is assumed not to return. The rate includes the wait for a molecule, so it can't exceed the collisions, and methods that all reach that limit may still differ on the barrier. Tunnelling, other conformers and a weakly bound molecule's free gliding are left out, so the spread isn't the whole error. These are single steps on an ideal face, and not rates of growth.", "celsius": [150, 250, 350, 450], "gas_pressure_Pa": 10, "log10_collisions_with_a_site_per_second": [4.1, 4.0, 4.0, 4.0], "the_whole_molecule": {"vibrations": "calculated", "entropy_of_adsorption_J_per_mol_K_at_250_C_and_1_bar": -320, "desorption": {"log10_prefactor_per_second_at_250_C": 24.5, "arrhenius_activation_energy_eV_at_250_C": {"r²SCAN+rVV10": 3.49, "rev-vdW-DF2": 3.15, "optB88-vdW": 3.48}, "log10_rate_constant_per_second": {"r²SCAN+rVV10": [-17.1, -9.1, -3.7, 0.2], "rev-vdW-DF2": [-13.0, -5.8, -1.0, 2.5], "optB88-vdW": [-16.9, -9.0, -3.6, 0.2], "spread": [4.1, 3.3, 2.7, 2.3]}}, "log10_share_of_sites_taken_if_it_did_not_react": {"r²SCAN+rVV10": [0.0, 0.0, 0.0, 0.0], "rev-vdW-DF2": [0.0, 0.0, 0.0, 0.0], "optB88-vdW": [0.0, 0.0, 0.0, 0.0], "spread": [0.0, 0.0, 0.0, 0.0]}}, "reactions": [{"equation": "Hf(OtBu)₄ → C₁₆H₃₅HfO₄* + H*, by C–H scission", "note": "By r²SCAN+rVV10 at 150 °C its H could return within a second, so its rate holds only if that H is carried off.", "vibrations": "calculated and estimated", "over_its_transition_state_from_the_bound_molecule": {"log10_prefactor_per_second_at_250_C": 12.2, "arrhenius_activation_energy_eV_at_250_C": {"r²SCAN+rVV10": 0.72, "rev-vdW-DF2": 0.68, "optB88-vdW": 0.75}, "log10_rate_constant_per_second": {"r²SCAN+rVV10": [3.6, 5.3, 6.4, 7.2], "rev-vdW-DF2": [4.0, 5.6, 6.7, 7.4], "optB88-vdW": [3.3, 5.0, 6.2, 7.0], "spread": [0.7, 0.6, 0.5, 0.4]}}, "log10_reverse_rate_constant_per_second": {"r²SCAN+rVV10": [9.8, 9.8, 9.9, 9.9], "rev-vdW-DF2": [10.2, 10.1, 10.1, 10.1], "optB88-vdW": [9.5, 9.6, 9.7, 9.8], "spread": [0.7, 0.5, 0.4, 0.3]}, "log10_chance_that_a_colliding_molecule_reacts_before_it_leaves": {"r²SCAN+rVV10": [0.0, 0.0, 0.0, 0.0], "rev-vdW-DF2": [0.0, 0.0, 0.0, 0.0], "optB88-vdW": [0.0, 0.0, 0.0, 0.0], "spread": [0.0, 0.0, 0.0, 0.0]}, "log10_rate_per_site_per_second_if_it_were_the_only_reaction": {"r²SCAN+rVV10": [3.5, 4.0, 4.0, 4.0], "rev-vdW-DF2": [3.8, 4.0, 4.0, 4.0], "optB88-vdW": [3.2, 4.0, 4.0, 4.0], "spread": [0.6, 0.0, 0.0, 0.0]}}, {"equation": "Hf(OtBu)₄ → Hf(OtBu)₃* + OtBu*", "note": "By r²SCAN+rVV10 at 150 °C its product mostly falls back, so its rate rests on the assumed further step, and would be higher if that is quicker, as when its parts move apart on the metal or one of them desorbs.", "vibrations": "calculated", "over_its_transition_state_from_the_bound_molecule": {"log10_prefactor_per_second_at_250_C": 13.7, "log10_rate_constant_per_second": {"r²SCAN+rVV10": [4.1, 5.9, 7.2, 8.1], "rev-vdW-DF2": [5.7, 7.2, 8.3, 9.0], "optB88-vdW": [4.8, 6.5, 7.6, 8.5], "spread": [1.6, 1.3, 1.1, 0.9]}}, "log10_rate_per_site_per_second_if_it_were_the_only_reaction": {"r²SCAN+rVV10": [1.1, 1.3, 1.4, 1.5], "rev-vdW-DF2": [2.1, 2.1, 2.1, 2.1], "optB88-vdW": [1.3, 1.5, 1.6, 1.6], "spread": [1.0, 0.8, 0.7, 0.6]}}]}, "notes_on_the_results": {"doubts": ["This four-layer slab takes a slight (2×1) distortion, which is calculated and not a measured one."]}, "run_times": ["placing of the adsorbate's starts, by geometry alone: 13 s on 4 vCPUs (Intel Xeon).", "relaxations with a learned potential, and not DFT, 2 runs (153 atoms): 2 to 64 s each on one shared H100.", "anneals by molecular dynamics, and relaxations with a learned potential, and not DFT, 3 runs (153 atoms): 43 to 87 s each on one shared H100.", "search for poses with the learned potential PET-MAD-S 1.6.0 and D3 (153 atoms): 1,637 s on 16 vCPUs (Intel Xeon).", "r²SCAN+rVV10 relaxation, with the learned potential PET-MAD choosing the steps, 8 runs (96 to 153 atoms): 231 to 889 s each on 16 vCPUs (AMD EPYC).", "r²SCAN+rVV10 single point, with a search for lower electronic states, 9 runs (96 to 153 atoms): 1,222 to 3,729 s each on 16 vCPUs (AMD EPYC, Intel Xeon).", "r²SCAN+rVV10 relaxation of a molecule in the DFT code, with the learned potential PET-MAD choosing the steps (57 atoms): 172 s on 16 vCPUs (AMD EPYC).", "r²SCAN+rVV10 single point of a molecule in the DFT code, with a search for lower electronic states, 2 runs (57 atoms): 72 to 108 s each on 16 vCPUs (AMD EPYC).", "search for the step's paths with the learned potential PET-MAD and D3(BJ), 2 runs (153 atoms): 4,456 to 5,329 s each on 32 vCPUs (AMD EPYC).", "r²SCAN+rVV10 search for saddles and their ends in the DFT code, with the learned potential PET-MAD choosing the steps, 2 runs (153 atoms): 4,639 to 10,838 s each on 32 vCPUs (Intel Xeon).", "rev-vdW-DF2 single point, with a search for lower electronic states, 3 runs (96 to 153 atoms): 304 to 614 s each on 16 vCPUs (AMD EPYC).", "optB88-vdW single point, with a search for lower electronic states, 3 runs (96 to 153 atoms): 604 to 1,097 s each on 16 vCPUs (AMD EPYC, Intel Xeon).", "RPBE single point, with a search for lower electronic states, 3 runs (96 to 153 atoms): 419 to 896 s each on 16 vCPUs (AMD EPYC, Intel Xeon).", "r²SCAN+rVV10 single point, with a search for lower electronic states, 3 runs (96 to 153 atoms): 1,246 to 5,455 s each on 60 vCPUs (Intel Xeon).", "rev-vdW-DF2 single point of a molecule in the DFT code, with a search for lower electronic states (57 atoms): 38 s on 16 vCPUs (AMD EPYC).", "optB88-vdW single point of a molecule in the DFT code, with a search for lower electronic states (57 atoms): 37 s on 16 vCPUs (AMD EPYC).", "RPBE single point of a molecule in the DFT code, with a search for lower electronic states (57 atoms): 27 s on 16 vCPUs (AMD EPYC).", "rev-vdW-DF2 single points on 3 structures in the DFT code, with a search for lower electronic states, 2 runs (153 atoms): 2,021 to 2,903 s each on 16 vCPUs (AMD EPYC).", "optB88-vdW single points on 3 structures in the DFT code, with a search for lower electronic states, 2 runs (153 atoms): 1,720 to 1,746 s each on 16 vCPUs (AMD EPYC).", "RPBE single points on 3 structures in the DFT code, with a search for lower electronic states, 2 runs (153 atoms): 1,330 to 5,166 s each on 16 vCPUs (AMD EPYC, Intel Xeon).", "r²SCAN+rVV10 single points on 3 structures in the DFT code, with a search for lower electronic states, 2 runs (153 atoms): 6,573 to 9,980 s each on 60 vCPUs (Intel Xeon).", "r²SCAN+rVV10 force constants by finite differences in the DFT code, 55 runs (57 to 153 atoms): 565 to 7,998 s each on 16 vCPUs (AMD EPYC, Intel Xeon)."]}